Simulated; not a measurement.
{"formula": "CdIn2S4", "space_group": "Fd-3m", "property": "lattice thermal conductivity", "of": {"temperature_K": 300}, "method": {"name": "the phonons' Boltzmann equation with three-phonon, four-phonon and isotope scattering, and wave-like tunnelling between branches, on forces from r²SCAN", "program": "The DFT code, phono3py 4.13 and FourPhonon 1.3, with our own scripts for the force constants", "known_error": "In our test of r²SCAN near 300 K on 44 crystals that are bonded in three dimensions, it lay typically 13% above single crystals' measured values and 50% above polycrystals', and one in ten was off by a factor of 2."}, "notes": ["The conductivity is a mean over directions, for the perfect lattice as it is at 0 K, whether or not that survives to this temperature.", "The force constants were fitted to the forces in 44 randomly displaced supercells, with Born charges found by perturbation theory with r²SCAN.", "The strongest bonds set the cubic forces' share, which says little of a loosely held atom.", "The carriers' medians are weighted by the heat that each mode carries, and that of the free path needn't be the product of the other two. These medians follow whichever modes still carry the heat, so more scattering can raise them.", "Branches are counted from the lowest at each wavevector.", "The phonons' mesh has 729 wavevectors, and a listed mode's share of the heat is that of all its equivalent wavevectors together. The modes nearest Γ also stand for the longer waves that the mesh misses, so their shares, and those of the lowest frequencies, depend on the mesh.", "Tunnelling between branches is in the conductivity, and is left out of the shares of the heat and of the medians.", "Wavevectors q are in the reciprocal axes of the conventional cell.", "The remaining notes are on the crystal's structure and ground state.", "The gap in r²SCAN is typically 20 to 30% too narrow, by our tests."], "caution": "The crystal's structure or ground state is in some doubt; see the notes after the results.", "structure": {"origin_choice": 2, "cell": {"a": 10.919}, "sites": [["Cd", "8a", 0.125, 0.125, 0.125], ["In", "16d", 0.5, 0.5, 0.5], ["S", "32e", 0.2595, 0.2595, 0.2595]], "relaxed_in": "r²SCAN", "starting_structure": "a measured one from the Crystallography Open Database"}, "values": {"conductivity_W_per_m_K": 5.8, "isotopically_pure_conductivity_W_per_m_K": 5.9, "conductivity_in_100_nm_grains_W_per_m_K": 2.5, "frequency_below_which_heat_is_carried_in_100_nm_grains_cm-1": {"50%": 47, "90%": 136}, "percent_of_heat_by_the_lowest_three_branches_in_100_nm_grains": 59, "lattice_thermal_diffusivity_mm2_per_s": 3.6, "isochoric_heat_capacity_MJ_per_m3_K": 1.64, "heat_carriers": {"median_free_path_nm": 160, "median_speed_km_per_s": 2.6, "median_lifetime_ps": 69, "percent_of_heat_capacity_that_carries_half_the_heat": 0.32}, "frequency_below_which_heat_is_carried_cm-1": {"50%": 30, "90%": 99}, "percent_of_heat_by_frequency_cm-1": {"0 to 20": 24, "20 to 40": 42, "40 to 60": 17, "60 to 80": 3, "80 to 100": 4, "100 to 120": 4, "120 to 140": 1, "over 140": 4}, "percent_of_heat_by_branch": {"1": 25, "2": 30, "3": 25, "4": 0, "5": 1, "6": 3, "7 to 42": 14}, "modes_that_carry_the_most_heat": [{"branch": 3, "at": "q = (1/9, 1/9, 1/9)", "equivalent_wavevectors": 8, "frequency_cm-1": 30, "speed_km_per_s": 5.0, "lifetime_ps": 120, "percent_of_heat": 13.8}, {"branch": 1, "at": "q = (1/9, 1/9, 1/9)", "equivalent_wavevectors": 8, "frequency_cm-1": 12, "speed_km_per_s": 2.0, "lifetime_ps": 340, "percent_of_heat": 6.0}, {"branch": 2, "at": "q = (1/9, 1/9, 1/9)", "equivalent_wavevectors": 8, "frequency_cm-1": 12, "speed_km_per_s": 2.0, "lifetime_ps": 340, "percent_of_heat": 6.0}, {"branch": 2, "at": "q = (2/9, 0, 0)", "equivalent_wavevectors": 6, "frequency_cm-1": 19, "speed_km_per_s": 2.6, "lifetime_ps": 240, "percent_of_heat": 5.5}, {"branch": 1, "at": "q = (2/9, 0, 0)", "equivalent_wavevectors": 6, "frequency_cm-1": 19, "speed_km_per_s": 2.6, "lifetime_ps": 240, "percent_of_heat": 5.5}, {"branch": 3, "at": "q = (2/9, 0, 0)", "equivalent_wavevectors": 6, "frequency_cm-1": 29, "speed_km_per_s": 4.2, "lifetime_ps": 81, "percent_of_heat": 4.8}, {"branch": 2, "at": "q = (2/9, 2/9, 0)", "equivalent_wavevectors": 12, "frequency_cm-1": 27, "speed_km_per_s": 2.6, "lifetime_ps": 110, "percent_of_heat": 4.2}, {"branch": 2, "at": "q = (1/3, 1/9, 1/9)", "equivalent_wavevectors": 24, "frequency_cm-1": 28, "speed_km_per_s": 2.3, "lifetime_ps": 78, "percent_of_heat": 4.0}], "heat_capacity_weighted_anharmonic_linewidth_percent_of_frequency": 2.4, "cubic_forces_at_classical_thermal_displacements_percent_of_harmonic": 19, "four_phonon_percent_of_heat_carrying_phonons_scattering": 10, "tunnelling_percent_of_conductivity": 6}, "ground_state": {"method": "r²SCAN", "program": "dft", "energy_above_hull_meV_per_atom": 0, "magnetic_order": "none"}, "notes_on_the_results": {"notes": ["The conductivity would be 10% higher without four-phonon scattering, and unchanged in the relaxation-time approximation.", "Our own correction for the longest sound waves, which phono3py's mesh samples poorly, gives 18% of the conductivity.", "The grains' walls are taken to scatter every phonon. The conductivity in grains includes 0.23 W/(m K) of tunnelling, which was calculated again with the walls' scattering added to the modes' widths.", "Tunnelling isn't calculated again for the mean values without four-phonon scattering and with one isotope of each element, but is held at 0.38 W/(m K).", "By the fitted force constants, the lowest optical mode at Γ is 54 cm⁻¹, with 87% of its kinetic energy on In and 13% on S; and the lowest mode of the waves that double the cell, at L, is 39 cm⁻¹, moving the atoms mostly across the wavevector, with 58% of its kinetic energy on In, 22% on S and 19% on Cd. Under 40 cm⁻¹ the fit can be off by tens of cm⁻¹, and can hide a weak instability. A mode can be low because its atoms are heavy, so these shares needn't show which atom is held most loosely.", "A separate calculation of its harmonic spectrum, by frozen waves, found no imaginary mode at its own wavevectors.", "The remaining notes are on the crystal's structure and ground state.", "Learned potentials relaxed some other structures of this formula and put them higher, and DFT didn't calculate them, so one may still be lower."]}, "run_times": {"this_property": ["Drawing of randomly displaced supercells: 1 s on 4 vCPUs (AMD EPYC).", "r²SCAN single point, 48 runs: from 9 s (42 atoms, 9 k-points) to 28 s (70 atoms, 12 k-points) on 16 vCPUs (AMD EPYC), summing to 13 min.", "r²SCAN DFPT permittivity and Born charges with their ground state (14 atoms, 4×4×4 k-mesh, further k-points of its own for the field's response): 18 s on 16 vCPUs (AMD EPYC).", "phono3py and FourPhonon, phonon Boltzmann transport with three-phonon scattering and randomly sampled four-phonon processes, after a fit of force constants to given forces (14 atoms, 729 three-phonon q-points): 98 s on 16 vCPUs (AMD EPYC).", "Together these used 3.9 vCPU-hours."]}}